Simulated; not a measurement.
{"formula": "Tl3Hg2ZnF9", "space_group": "P-3m1", "property": "spin–orbit splittings at the band edges", "method": {"name": "r²SCAN with spin–orbit coupling", "program": "dft", "known_error": "In our tests on 11 semiconductors with no atom heavier than tellurium, r²SCAN's split-off energies were typically 5% under the measured ones (in Carrier and Wei, arXiv:cond-mat/0403409), while its gaps are usually too narrow, and its spin splittings have had only one test against measurement (Sakano et al., arXiv:1205.3005)."}, "notes": ["The bands, and so the gap, were made self-consistent with spin–orbit coupling, with no atom moved.", "The crystal has an inversion, which with time reversal keeps every level twofold, so no band's spins are split.", "The remaining notes are on the crystal's structure and ground state.", "Without spin–orbit coupling, the gap in r²SCAN of a halide of Tl or Pb is typically about 10% too narrow."], "structure": {"cell": {"a": 6.206, "c": 7.53}, "sites": [["Tl", "1a", 0, 0, 0], ["Tl", "2d", "1/3", "2/3", 0.3202], ["Hg", "2d", "1/3", "2/3", 0.8116], ["Zn", "1b", 0, 0, 0.5], ["F", "3e", 0.5, 0, 0], ["F", "6i", 0.1528, 0.8472, 0.655]], "relaxed_in": "r²SCAN", "starting_structure": "a calculated one from the Alexandria database"}, "values": {"r²SCAN_gap_without_the_coupling_eV": 2.8, "r²SCAN_gap_with_the_coupling_eV": 2.72, "valence_top_at": "A", "conduction_bottom_at": "Γ", "valence_spin_splitting_meV": 0, "valence_spin_splitting_coefficient_α_eV_Å": 0, "conduction_spin_splitting_meV": 0, "conduction_spin_splitting_coefficient_α_eV_Å": 0}, "ground_state": {"method": "r²SCAN", "program": "dft", "energy_above_hull_meV_per_atom": 23, "magnetic_order": "none"}, "notes_on_the_results": {"notes": ["Without the coupling, neither edge is a threefold level that lies clear of the other bands, so no split-off energy is given."]}, "run_times": {"this_property": ["r²SCAN+SOC single point with band energies (15 atoms, 36 k-points, with a search for the band edges over many further k-points): 15 s on 16 vCPUs (Intel Xeon)."]}}